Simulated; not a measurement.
{"formula": "V8Cr", "space_group": "I4/mmm", "property": "electric field gradients and quadrupole couplings", "method": {"name": "r²SCAN", "program": "dft", "known_error": "In our tests on 74 crystals, none a known magnet or with a U, 83 quadrupole couplings lay typically 10% from the measured ones, but small ones can be far off, and in four salts with nearly degenerate d orbitals Fe's Mössbauer splittings were mostly 1.6 to 3 times too large."}, "notes": ["The gradients are for atoms at rest. Vzz is the tensor's principal value of largest size. A coupling is the size of eQVzz/h, for the isotope's tabulated quadrupole moment Q (Stone, IAEA, INDC(NDS)-0833, 2021). A site's number counts its element's sites in the structure's order.", "The remaining notes are on the crystal's structure and ground state.", "r²SCAN puts the magnetic metals Cr, Fe and Co too low in energy beside many of their compounds, so one that has been made can seem unstable, most of all where that element is among its competing phases."], "caution": "Some of these results are doubtful; see the notes after them.", "values": {"sites": {"V1": {"Vzz_1e21_V_per_m2": 1.08, "asymmetry": 0.92, "Vzz_axis": "towards a neighbouring V", "isotope": "51V", "quadrupole_coupling_size_MHz": 1.36, "highest_NQR_line_MHz": 0.264}, "V2": {"Vzz_1e21_V_per_m2": 1.32, "asymmetry": 0.13, "isotope": "51V", "quadrupole_coupling_size_MHz": 1.66, "highest_NQR_line_MHz": 0.356}, "Cr": {"Vzz_1e21_V_per_m2": 0.39, "asymmetry": 0.69, "isotope": "53Cr", "quadrupole_coupling_size_MHz": 1.43, "highest_NQR_line_MHz": 0.77}}}, "structure": {"cell": {"a": 8.938, "c": 2.962}, "sites": [["V", "8h", 0.338, 0.338, 0], ["V", "8i", 0.3332, 0, 0], ["Cr", "2a", 0, 0, 0]], "relaxed_in": "r²SCAN", "starting_structure": "a calculated one from the Alexandria database"}, "ground_state": {"method": "r²SCAN", "program": "dft", "energy_above_hull_meV_per_atom": 10, "magnetic_order": "antiferromagnetic"}, "notes_on_the_results": {"notes": ["By Löwdin's projections, V1's d orbitals hold 4.00 electrons, and dxy + dx²−y² − (dxz + dyz)/2 − dz² is −0.06, with z along the axis of Vzz; V2's d orbitals hold 4.05 electrons, and dxy + dx²−y² − (dxz + dyz)/2 − dz² is −0.02, with z along the axis of Vzz. These counts move charge from anions to cations, so they compare only between sites with like neighbours, and to about 0.03 electron. A positive imbalance makes Vzz more positive, but uneven p orbitals, which aren't counted, often outweigh it.", "At Cr, a coarser mesh of k-points may change the gradient by up to a quarter, or by 0.04 × 10²¹ V/m² where it is small.", "The gradients are those of the magnetic state, whose order, uneven filling of the orbitals or slight distortion can give a site a gradient or an asymmetry that the structure's symmetry forbids. Where it makes a site's atoms differ, the largest is given. Vzz runs from +0.52 to +1.32 at V2. An NQR line leaves out the hyperfine field of that order, which would split it.", "Where the asymmetry is near 1, Vzz's sign and axis say little.", "The remaining notes are on the crystal's structure and ground state.", "DFT often gives a metal weak moments that the real one lacks, so this one's may not be real.", "In its magnetic order, a distortion strains the crystal by up to 2.1% and shifts atoms by up to 0.02 Å, which is averaged out in the structure that is given."]}, "run_times": {"this_property": ["r²SCAN single point with electric field gradients, 2 runs (18 atoms, spin-polarised): 2.2 min (384 k-points) and 3.7 min (847 k-points) on 16 vCPUs (AMD EPYC).", "r²SCAN single point (18 atoms, 384 k-points, spin-polarised): 2.2 min on 16 vCPUs (AMD EPYC).", "Together these used 2.2 vCPU-hours."]}}